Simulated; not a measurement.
{"formula": "MnCrNbTe4", "space_group": "Cm", "property": "magnetic ground state among collinear orders", "method": {"name": "r²SCAN", "program": "dft", "known_error": "On metals of V to Ni other than oxides and halides in our tests, it told rightly whether a magnet has a net moment or is an antiferromagnet in 82 of 96, made strong magnets' net moments 14% too large on average, and gave moments to 13 of 22 that have no magnetic order. Its competing phases and elements may have used one too. Put on one zero, their energies agreed within 0.13 meV per atom in nine of ten, but about one magnetic run in fifty ended in another state."}, "notes": ["The moments are spins alone, and a site's is that within a sphere whose radius is about 0.4 of its atom's shortest bond.", "A label such as Te2 counts that element's sites, in the structure's order.", "The values with spin–orbit coupling rest on a further run, with no atom moved and the spins started along c. All the others leave it out.", "r²SCAN can give a metal moments that are too large, or that the real one lacks, and can choose the wrong order."], "caution": "Some of these results are doubtful; see the notes after them.", "structure": {"cell": {"a": 14.67, "b": 3.956, "c": 6.97, "beta": 118.26}, "sites": [["Mn", "2a", 0, 0, 0], ["Cr", "2a", 0.2628, 0, 0.3004], ["Nb", "2a", 0.7599, 0, 0.7363], ["Te", "2a", 0.1245, 0, 0.4608], ["Te", "2a", 0.3715, 0, 0.0582], ["Te", "2a", 0.6452, 0, -0.0043], ["Te", "2a", 0.8932, 0, 0.55]], "relaxed_in": "r²SCAN", "starting_structure": "a calculated one from the Open Quantum Materials Database"}, "values": {"magnetic_order": "antiferromagnetic", "kind_of_order_is_decided_in_this_method": true, "net_moment_μB_per_formula_unit": 0.0, "site_moments_μB": {"Mn": [4.21, -4.21], "Cr": [3.12, -3.12], "Nb": [1.07, -1.07], "Te2": [0.08, -0.08], "Te3": [0.08, -0.08], "Te4": [0.08, -0.08]}, "with_spin_orbit": {"sizes_of_spin_moments_μB": {"Mn": 4.21, "Cr": 3.13, "Nb": 1.08}}, "without_it_on_the_same_k_points": {"sizes_of_spin_moments_μB": {"Mn": 4.21, "Cr": 3.12, "Nb": 1.07}}, "list_of_orders": [{"order": "the ground state's order (spins opposed in none of the Cr–Mn pairs at 3.42 Å, none at 4.85 Å, half at 5.23 Å and all of the Mn–Mn pairs at 6.92 Å)", "energy_meV_per_magnetic_atom": -6.2}, {"order": "parallel spins on Mn and Cr with Nb opposed", "energy_meV_per_magnetic_atom": 0}, {"order": "spins opposed in all of the Cr–Mn pairs at 3.42 Å, none at 4.85 Å, all at 5.23 Å and all of the Mn–Mn pairs at 6.92 Å", "energy_meV_per_magnetic_atom": 2.4}, {"order": "Cr opposed to Mn (spins opposed in all of the Cr–Mn pairs at 3.42 Å, all at 4.85 Å, all at 5.23 Å and none of the Mn–Mn pairs at 6.92 Å)", "energy_meV_per_magnetic_atom": 99}]}, "ground_state": {"method": "r²SCAN", "program": "dft", "energy_above_hull_meV_per_atom": 93}, "notes_on_the_results": {"notes": ["By their coarse meshes of k-points, the list's energies can be several meV off.", "Spins are opposed in all of the Mn–Nb pairs at 3.11 Å and in none of the Cr–Mn pairs at 3.41 Å.", "This is the lowest state found from 13 collinear starts. The list's distances and energies, per Mn or Cr or Nb atom, are from rougher runs with fewer k-points, on the structure relaxed from parallel spins. With the two compared states relaxed and with the full k-points, this state lies 9.0 meV per Mn or Cr or Nb atom below the state whose large Mn and Cr spins are parallel. The list leaves out further states, from +26 up."]}}